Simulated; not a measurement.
{"formula": "Y2Co2Ag", "space_group": "Cmmm", "property": "orbital make-up of the electronic states", "method": {"name": "r²SCAN, with Löwdin's projections of the states", "program": "our DFT code", "known_error": "In our tests on 61 crystals, our DFT code and VASP agreed within 0.05 eV on a centre and 1 point on a share nine times in ten, but another choice of orbitals often changes a share by 10 to 60% of itself, and typically moves a centre by 0.1 eV, or by 0.3 for an early metal's d and 0.7 for a metal's p."}, "notes": ["Our DFT code projects the states on free atoms' orbitals, made orthogonal by Löwdin's method, and our own script averages over energy, so counts and shares are approximate.", "A shell's centre is the mean energy of the middle 80% of its filled states, over all its element's atoms, and its marks are the means around their 10% and 90% points. Its count includes its share of the bonds, so a formally empty shell has one too.", "Energies are from the Fermi level, and states are counted down to −12 eV, or −17 for Y 4d. A shell may have gaps between its marks, so its centre is a mean and needn't be a level. Weight in a distant band can pull a mark far out, and the centre too.", "Densities of states are of both spins, and are converged to about 5%, except beside narrow peaks and in dips. Those at the Fermi level are averaged over about 0.1 eV, so beside a steep edge they take in its tail.", "The rest of the states lies in shells that aren't named, such as most elements' outer s, or in no orbital, as between the atoms. Most metals' empty p shells aren't projected on, so their neighbours' counts and shares take in part of that weight.", "The d shell of Y is wide enough to take in part of the neighbours' states, so its weight in the filled states and at the Fermi level can be too high.", "The remaining notes are on the crystal's structure and ground state.", "r²SCAN puts the magnetic metals Cr, Fe and Co too low in energy beside many of their compounds, so one that has been made can seem unstable, most of all where that element is among its competing phases.", "r²SCAN can give a metal moments that are too large, or that the real one lacks, and can choose the wrong order."], "structure": {"cell": {"a": 3.809, "b": 13.494, "c": 3.908}, "sites": [["Y", "4i", 0, 0.1325, 0], ["Co", "4j", 0, 0.2908, 0.5], ["Ag", "2c", 0.5, 0, 0.5]], "relaxed_in": "r²SCAN", "starting_structure": "a calculated one from the Alexandria database"}, "values": {"filled_shells": {"Y 4d": {"electrons_per_atom": 2.2, "centre_eV": -2.08, "lower_mark_eV": -4.5, "upper_mark_eV": -0.4}, "Co 3d": {"electrons_per_atom": 7.9, "centre_eV": -2.27, "lower_mark_eV": -3.9, "upper_mark_eV": -0.9}, "Ag 4d": {"electrons_per_atom": 9.8, "centre_eV": -5.07, "lower_mark_eV": -5.3, "upper_mark_eV": -4.5}}, "states_at_the_fermi_level_per_eV_per_atom": 0.38, "mean_states_per_eV_per_atom_in_ranges_from_the_fermi_level": {"−1.5 to 0 eV": 0.83, "−0.3 to 0 eV": 0.4, "0 to 0.3 eV": 0.61, "0 to 1.5 eV": 0.9}, "shares_at_the_fermi_level_percent": {"Y 4d": 48, "Co 3d": 23, "Ag 4d": 1, "the rest": 28}, "states_at_the_fermi_level_per_eV_per_atom_of_its_element": {"Y 4d": 0.45, "Co 3d": 0.21, "Ag 4d": 0.028}}, "ground_state": {"method": "r²SCAN", "program": "our DFT code", "energy_above_hull_meV_per_atom": 46, "magnetic_order": "antiferromagnetic"}, "notes_on_the_results": {"notes": ["Within 1.5 eV of the Fermi level the density of states, per eV and atom and averaged over about 0.1 eV, is highest (1.30) at −0.70 eV. Within 1.5 eV of the Fermi level it is lowest (0.37) at −0.05 eV."]}, "run_times": {"this_property": ["Our DFT code, r²SCAN single point with density of states (10 atoms, 10×10×10 k-mesh, 18×18×18 k-mesh for the density of states, spin-polarised): 2.6 min on 16 vCPUs (AMD EPYC)."]}}